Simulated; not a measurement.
{"formula": "Ti5Si3", "space_group": "P6_3/mcm", "property": "plasma frequency and Fermi velocity", "method": {"name": "r²SCAN", "program": "The DFT code and BoltzTraP2 26.3.1", "known_error": "In our tests on 28 metals, its plasma frequencies missed the measured ones by 13% in the median and were mostly too high, most of all in the magnets Fe and FeSn, at 1.7 and 2.6 times the measured."}, "notes": ["BoltzTraP2 interpolated the bands from 200 irreducible k-points. The sums over the Fermi surface are at 300 K, without spin–orbit coupling. The plasma frequency is Drude's, unscreened. All electrons are taken to have one mean free path λ, which isn't calculated. Correlations that make electrons heavier are left out."], "values": {"plasma_frequency_eV": 2.58, "rms_fermi_velocity_1e5_m_per_s": 2.88, "resistivity_times_mean_free_path_1e-16_ohm_m2": 21.8, "lowest_plasma_frequency_eV": 2.26, "highest_plasma_frequency_eV": 3.13, "resistivity_times_mean_free_path_along_best_axis_1e-16_ohm_m2": 16.0, "resistivity_times_mean_free_path_along_worst_axis_1e-16_ohm_m2": 26.7}, "structure": {"cell": {"a": 7.446, "c": 5.109}, "sites": [["Ti", "4d", "1/3", "2/3", 0], ["Ti", "6g", 0.2505, 0, 0.25], ["Si", "6g", 0.608, 0, 0.25]], "relaxed_in": "r²SCAN", "starting_structure": "a measured one from the Crystallography Open Database"}, "ground_state": {"method": "r²SCAN", "program": "dft", "energy_above_hull_meV_per_atom": 0, "magnetic_order": "none"}, "notes_on_the_results": {"notes": ["The plasma frequency is 2.26 eV in the ab plane and 3.13 along c, with a root mean square of 2.58.", "The resistivity times λ is 26.7 × 10⁻¹⁶ Ω m² in the ab plane and 16.0 along c, with a harmonic mean of 21.8."]}, "run_times": {"this_property": ["r²SCAN single point with band energies, 5 runs (16 atoms, 216 k-points): from 10 s (bands at 40 k-points) to 20 s (bands at 200 k-points) on 16 vCPUs (AMD EPYC), summing to 71 s.", "BoltzTraP2, band interpolation and Boltzmann transport, 3 runs (16 atoms, 9 bands): from 4 s (40 irreducible k-points) to 4 s (200 irreducible k-points) on 4 vCPUs (Intel Xeon), summing to 12 s.", "Together these used 20 vCPU-minutes."]}}